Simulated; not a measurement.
{"formula": "AlSiSe3", "space_group": "P-31m", "property": "lattice thermal conductivity", "of": {"temperature_K": 600}, "method": {"name": "the phonons' Boltzmann equation with three-phonon, four-phonon and isotope scattering, and wave-like tunnelling between branches, on forces from r²SCAN+rVV10", "program": "The DFT code, phono3py 4.13 and FourPhonon 1.3, with our own scripts for the force constants", "known_error": "In our test of r²SCAN+rVV10 near 300 K on 14 crystals of layers or chains, and none of molecules, it was typically a factor of 1.4 from the measured value, and mostly too high."}, "notes": ["The crystal is taken as perfectly ordered, and any mixing of its elements on one kind of site, as in a solid solution, would usually lower the conductivity, and greatly if their masses differ widely.", "The conductivity is a mean over directions, for the perfect lattice as it is at 0 K, whether or not that survives to this temperature.", "The force constants were fitted to the forces in 96 randomly displaced supercells, with Born charges found by perturbation theory with r²SCAN.", "Across weak bonds the value is the least sure: in three layered crystals, other random supercells moved it by 11 to 24%, and the ratio of the best direction to the worst by up to 37%.", "The strongest bonds set the cubic forces' share, which says little of a loosely held atom.", "The carriers' medians are weighted by the heat that each mode carries, and that of the free path needn't be the product of the other two. These medians follow whichever modes still carry the heat, so more scattering can raise them.", "The carriers' speed along a direction is only its part that way, and the figures that name no direction are of the mean.", "Branches are counted from the lowest at each wavevector.", "The phonons' mesh has 1,089 wavevectors, and a listed mode's share of the heat is that of all its equivalent wavevectors together. The modes nearest Γ also stand for the longer waves that the mesh misses, so their shares, and those of the lowest frequencies, depend on the mesh.", "Tunnelling between branches is in the conductivity, and is left out of the shares of the heat and of the medians.", "Wavevectors q are in the reciprocal axes of the conventional cell.", "The remaining notes are on the crystal's structure and ground state.", "The gap in r²SCAN+rVV10 is typically 20 to 30% too narrow, by our tests."], "caution": "Some of these results are doubtful; see the notes after them.", "values": {"conductivity_W_per_m_K": 3.8, "conductivity_by_axis_W_per_m_K": {"a": 5.3, "b": 5.3, "c": 0.86}, "isotopically_pure_conductivity_W_per_m_K": 3.8, "conductivity_in_100_nm_grains_W_per_m_K": 2.9, "conductivity_by_axis_within_one_100_nm_grain_W_per_m_K": {"a": 4.0, "b": 4.0, "c": 0.54}, "frequency_below_which_heat_is_carried_in_100_nm_grains_cm-1": {"50%": 63, "90%": 117}, "percent_of_heat_by_the_lowest_three_branches_in_100_nm_grains": 78, "lattice_thermal_diffusivity_mm2_per_s": 2.2, "isochoric_heat_capacity_MJ_per_m3_K": 1.76, "heat_carriers": {"median_free_path_nm": 26, "median_speed_km_per_s": 3.0, "median_lifetime_ps": 7.6, "percent_of_heat_capacity_that_carries_half_the_heat": 1.5}, "heat_carriers_along_the_best_direction": {"median_speed_km_per_s": 2.6, "median_lifetime_ps": 7.3, "percent_of_heat_capacity_that_carries_half_the_heat": 0.94}, "heat_carriers_along_the_worst_direction": {"median_speed_km_per_s": 1.9, "median_lifetime_ps": 25, "percent_of_heat_capacity_that_carries_half_the_heat": 0.09}, "frequency_below_which_heat_is_carried_cm-1": {"50%": 57, "90%": 105}, "percent_of_heat_by_frequency_cm-1": {"0 to 20": 8, "20 to 40": 29, "40 to 60": 17, "60 to 80": 18, "80 to 100": 14, "100 to 120": 8, "120 to 140": 2, "over 140": 5}, "percent_of_heat_by_branch": {"1": 20, "2": 28, "3": 35, "4": 5, "5": 2, "6": 3, "7 to 30": 8}, "modes_that_carry_the_most_heat": [{"branch": 3, "at": "q = (1/11, 0, 1/9)", "equivalent_wavevectors": 12, "frequency_cm-1": 33, "speed_km_per_s": 5.4, "lifetime_ps": 15, "percent_of_heat": 3.9}, {"branch": 2, "at": "q = (1/11, 0, 1/9)", "equivalent_wavevectors": 12, "frequency_cm-1": 21, "speed_km_per_s": 3.3, "lifetime_ps": 33, "percent_of_heat": 3.3}, {"branch": 3, "at": "q = (1/11, 0, 0)", "equivalent_wavevectors": 6, "frequency_cm-1": 32, "speed_km_per_s": 5.6, "lifetime_ps": 18, "percent_of_heat": 2.8}, {"branch": 1, "at": "q = (1/11, 0, 1/9)", "equivalent_wavevectors": 12, "frequency_cm-1": 16, "speed_km_per_s": 2.4, "lifetime_ps": 49, "percent_of_heat": 2.4}, {"branch": 3, "at": "q = (1/11, 0, 2/9)", "equivalent_wavevectors": 12, "frequency_cm-1": 35, "speed_km_per_s": 4.7, "lifetime_ps": 14, "percent_of_heat": 2.3}, {"branch": 2, "at": "q = (1/11, 0, 0)", "equivalent_wavevectors": 6, "frequency_cm-1": 19, "speed_km_per_s": 3.5, "lifetime_ps": 37, "percent_of_heat": 2.2}, {"branch": 2, "at": "q = (1/11, 0, 4/9)", "equivalent_wavevectors": 12, "frequency_cm-1": 37, "speed_km_per_s": 4.7, "lifetime_ps": 13, "percent_of_heat": 1.9}, {"branch": 2, "at": "q = (1/11, 0, 1/3)", "equivalent_wavevectors": 12, "frequency_cm-1": 35, "speed_km_per_s": 4.1, "lifetime_ps": 14, "percent_of_heat": 1.6}], "heat_capacity_weighted_anharmonic_linewidth_percent_of_frequency": 4.4, "cubic_forces_at_classical_thermal_displacements_percent_of_harmonic": 21, "four_phonon_percent_of_heat_carrying_phonons_scattering": 8, "tunnelling_percent_of_conductivity": 7}, "structure": {"cell": {"a": 6.278, "c": 6.681}, "sites": [["Al", "2c", "1/3", "2/3", 0], ["Si", "2e", 0, 0, 0.1672], ["Se", "6k", 0.3541, 0, 0.2447]], "relaxed_in": "r²SCAN+rVV10", "starting_structure": "a calculated one, made by putting other elements into a structure from the Materials Project or the Crystallography Open Database and relaxing it with the learned potential PET-OMat"}, "ground_state": {"method": "r²SCAN+rVV10", "program": "dft", "energy_above_hull_meV_per_atom": 1, "magnetic_order": "none"}, "notes_on_the_results": {"notes": ["The conductivity would be 9% higher without four-phonon scattering, and 4% lower in the relaxation-time approximation.", "Our own correction for the longest sound waves, which phono3py's mesh samples poorly, gives 7% of the conductivity.", "The grains' walls are taken to scatter every phonon. The conductivity in grains includes 0.26 W/(m K) of tunnelling, which was calculated again with the walls' scattering added to the modes' widths. The values by axis within one grain include tunnelling.", "Tunnelling isn't calculated again for the mean values without four-phonon scattering and with one isotope of each element, but is held at 0.26 W/(m K).", "By the fitted force constants, the lowest optical mode at Γ is 95 cm⁻¹, moving the atoms mostly perpendicular to c, with 92% of its kinetic energy on Se; and the lowest mode of the waves that double the cell, at A, is 19 cm⁻¹, moving the atoms mostly perpendicular to c, with 81% of its kinetic energy on Se. Under 40 cm⁻¹ the fit can be off by tens of cm⁻¹, and can hide a weak instability. A mode can be low because its atoms are heavy, so these shares needn't show which atom is held most loosely.", "At 600 K its phonons are strongly damped. Heat then also shifts their frequencies, which is left out, and can change the value by a third or more.", "A separate calculation of its harmonic spectrum, by frozen waves, found no imaginary mode at its own wavevectors."]}, "run_times": {"this_property": ["Drawing of randomly displaced supercells: 1 s on 4 vCPUs (AMD EPYC).", "r²SCAN+rVV10 single point, 94 runs: from 7 s (30 atoms, 12 k-points) to 25 s (50 atoms, 18 k-points) on 16 vCPUs (AMD EPYC), summing to 18 min.", "r²SCAN+rVV10 single point, 6 runs (30 atoms, 2×2×2 k-mesh): 18 to 27 s each on 4 vCPUs (AMD EPYC), summing to 2.2 min.", "r²SCAN DFPT permittivity and Born charges with their ground state (10 atoms, 81 k-points, 375-point k-mesh for the density and further k-points of its own for the field's response): 67 s on 4 vCPUs (AMD EPYC 9R45).", "phono3py and FourPhonon, phonon Boltzmann transport with three-phonon scattering and randomly sampled four-phonon processes, after a fit of force constants to given forces (10 atoms, 1,089 three-phonon q-points): 5.3 min on 16 vCPUs (AMD EPYC).", "Together these used 6.5 vCPU-hours."]}}